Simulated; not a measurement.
{"formula": "FrLi3Po2", "space_group": "C2/m", "property": "electric field gradients and quadrupole couplings", "method": {"name": "r²SCAN+rVV10", "program": "dft", "known_error": "In our tests on 74 crystals, 83 quadrupole couplings of various elements lay typically 10% from the measured ones, and within 25% four times in five, though small ones can be far off."}, "notes": ["The gradients are for atoms at rest. Vzz is the tensor's principal value of largest size. A coupling is the size of eQVzz/h, for the isotope's tabulated quadrupole moment Q (Stone, IAEA, INDC(NDS)-0833, 2021). A site's number counts its element's sites in the structure's order.", "Spin–orbit coupling is left out, which can move the gradients at and beside Po. In our tests it moved some heavy elements' by next to nothing, and Bi's in Bi₂Se₃ by over half.", "The remaining notes are on the crystal's structure and ground state.", "Nearly all the compounds of Fr and Po from which the hull is built are copies of like elements' compounds, so a missing competing phase is likelier than usual.", "Without spin–orbit coupling, the gap in r²SCAN+rVV10 of a compound of Pb, Bi or Po can be far wider than the real one, as it is in PbTe and Bi₂Te₃.", "With spin–orbit coupling a gap in r²SCAN+rVV10 is usually too narrow, so it needn't be nearer the real one than the gap without."], "structure": {"cell": {"a": 18.557, "b": 4.822, "c": 9.436, "beta": 112.56}, "sites": [["Fr", "4i", 0.1327, 0, 0.042], ["Li", "4i", 0.0663, 0, 0.4015], ["Li", "4i", 0.309, 0, 0.5331], ["Li", "4i", 0.4084, 0, 0.38], ["Po", "4i", 0.1968, 0, 0.6716], ["Po", "4i", 0.4737, 0, 0.7379]], "relaxed_in": "r²SCAN+rVV10", "starting_structure": "a guess, made by putting other elements into another crystal's structure, with its cell estimated from like compounds, by learned potentials and a fit to DFT's volumes"}, "values": {"sites": {"Fr": {"Vzz_1e21_V_per_m2": -8.52, "asymmetry": 0.09}, "Li1": {"Vzz_1e21_V_per_m2": 0.23, "asymmetry": 0.24, "Vzz_axis": "at 83° to its shortest bond (to Po)", "isotope": "7Li", "quadrupole_coupling_size_MHz": 0.221, "highest_NQR_line_MHz": 0.111}, "Li2": {"Vzz_1e21_V_per_m2": -0.052, "asymmetry": 0.08, "Vzz_axis": "along a", "isotope": "7Li", "quadrupole_coupling_size_MHz": 0.051, "highest_NQR_line_MHz": 0.025}, "Li3": {"Vzz_1e21_V_per_m2": -0.06, "asymmetry": 0.52, "Vzz_axis": "towards a neighbouring Po", "isotope": "7Li", "quadrupole_coupling_size_MHz": 0.058, "highest_NQR_line_MHz": 0.03}, "Po1": {"Vzz_1e21_V_per_m2": -10.2, "asymmetry": 0.23}, "Po2": {"Vzz_1e21_V_per_m2": -11.4, "asymmetry": 0.54}}}, "ground_state": {"method": "r²SCAN+rVV10", "program": "dft", "energy_above_hull_meV_per_atom": 10, "magnetic_order": "none"}, "notes_on_the_results": {"notes": ["We haven't compared a gradient at Fr, Po1 and Po2 with measurement, so the known error doesn't cover it."]}, "run_times": {"this_property": ["r²SCAN+rVV10 single point with electric field gradients (12 atoms, 108 k-points): 20 s on 16 vCPUs (Intel Xeon)."]}}